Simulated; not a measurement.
{"formula": "Rb2WS4", "space_group": "Pnma", "property": "effective masses", "method": {"name": "r²SCAN+rVV10 without spin–orbit coupling or phonons, as the bare bands' conductivity masses, averaged over each edge's carriers at 300 K", "program": "The DFT code and BoltzTraP2 26.3.1", "known_error": "In our tests against HSE06 with spin–orbit coupling, r²SCAN's mean masses were 8% off for the electrons of 12 semiconductors and 13% off for the holes of nine, which were mostly too light."}, "notes": ["A carrier's mass is the harmonic mean over directions.", "The distance to the next band is the least at one k-point, among the states within 0.1 eV of the edge.", "The remaining notes are on the crystal's structure and ground state.", "The gap in r²SCAN+rVV10 is typically 20 to 30% too narrow, by our tests."], "structure": {"cell": {"a": 9.624, "b": 6.993, "c": 12.384}, "sites": [["Rb", "4c", 0.0412, 0.25, 0.1664], ["Rb", "4c", 0.3404, 0.25, 0.8908], ["W", "4c", 0.2517, 0.25, 0.5727], ["S", "4c", 0.213, 0.25, 0.3984], ["S", "4c", 0.4764, 0.25, 0.6075], ["S", "8d", 0.1549, 0.503, 0.6438]], "relaxed_in": "r²SCAN+rVV10", "starting_structure": "a measured one from the Crystallography Open Database"}, "values": {"electron_mass_mₑ": 1.2, "electron_masses_by_direction_mₑ": {"along b": 0.73, "along c": 1.7, "along a": 1.8}, "electron_density_of_states_mass_mₑ": 1.2, "effective_density_of_conduction_states_at_300_K_per_cm3": 3.5e+19, "conduction_bottom_at": "Γ", "distance_to_the_next_conduction_band_eV": 0.12, "hole_mass_mₑ": 1.8, "hole_masses_by_direction_mₑ": {"along b": 0.87, "along c": 2.5, "along a": 6.1}, "hole_density_of_states_mass_mₑ": 2.4, "effective_density_of_valence_states_at_300_K_per_cm3": 9.3e+19, "valence_top_at": "Γ", "distance_to_the_next_valence_band_eV": 0.0}, "ground_state": {"method": "r²SCAN+rVV10", "program": "dft", "energy_above_hull_meV_per_atom": 0, "magnetic_order": "none"}, "run_times": {"this_property": ["r²SCAN+rVV10 single point with band energies, 6 runs (28 atoms, 12 k-points): from 7 s (bands at 20 k-points) to 57 s (bands at 320 k-points) on 16 vCPUs (AMD EPYC), summing to 3.7 min.", "BoltzTraP2, band interpolation and Boltzmann transport (28 atoms, 15 bands, 317 irreducible k-points): 7 s on 4 vCPUs (AMD EPYC).", "Together these used 59 vCPU-minutes."]}}